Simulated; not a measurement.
{"formula": "K2Cr2SiSe6", "space_group": "C2/m", "property": "effective masses", "method": {"name": "r²SCAN+rVV10 without spin–orbit coupling or phonons, as the bare bands' conductivity masses, averaged over each edge's carriers at 300 K", "program": "The DFT code and BoltzTraP2 26.3.1", "known_error": "We have no test on magnets, whose masses depend strongly on the functional."}, "notes": ["A carrier's mass is the harmonic mean over directions.", "The distance to the next band is the least at one k-point, among the states within 0.1 eV of the edge.", "The masses are averaged over magnetic domains.", "The moments are held in their order, which a real crystal may have lost at 300 K. Another order, even of nearly the same energy, can halve or double a heavy mass.", "The remaining notes are on the crystal's structure and ground state.", "Without a U, the gap in r²SCAN+rVV10 of a compound with moments on an open d shell can be several times too narrow.", "r²SCAN+rVV10 can choose the wrong magnetic order, or give one to a crystal that really has none."], "caution": "The crystal's structure or ground state is in some doubt; see the notes after the results.", "values": {"electron_mass_mₑ": 2.2, "electron_masses_by_direction_mₑ": {"along b": 1.3, "along a": 1.9, "normal to the ab plane": 19}, "electron_density_of_states_mass_mₑ": 4.4, "effective_density_of_conduction_states_at_300_K_per_cm3": 2.3e+20, "distance_to_the_next_conduction_band_of_its_spin_eV": 0.02, "hole_mass_mₑ": 0.95, "hole_masses_by_direction_mₑ": {"along a": 0.59, "along b": 0.7, "normal to the ab plane": 31}, "hole_density_of_states_mass_mₑ": 2.1, "effective_density_of_valence_states_at_300_K_per_cm3": 7.4e+19, "distance_to_the_next_valence_band_of_its_spin_eV": 0.0}, "structure": {"cell": {"a": 6.328, "b": 11.041, "c": 7.97, "beta": 106.43}, "sites": [["K", "4g", 0, 0.1698, 0], ["Cr", "4h", 0, 0.3315, 0.5], ["Si", "2c", 0, 0, 0.5], ["Se", "4i", 0.263, 0, 0.3232], ["Se", "8j", 0.2267, 0.1608, 0.6799]], "relaxed_in": "r²SCAN+rVV10", "starting_structure": "a calculated one from the Alexandria database"}, "ground_state": {"method": "r²SCAN+rVV10", "program": "dft", "energy_above_hull_meV_per_atom": 47, "magnetic_order": "antiferromagnetic"}, "notes_on_the_results": {"notes": ["The magnetic cell is twice as large as the crystal's primitive cell. That folds the bands, so the next band can be the same one, brought from another wavevector.", "The remaining notes are on the crystal's structure and ground state.", "In its magnetic order, a distortion strains the crystal by up to 0.4% and shifts atoms by up to 0.02 Å, which is averaged out in the structure that is given."]}, "run_times": {"this_property": ["r²SCAN+rVV10 single point with band energies, 6 runs (22 atoms, 90 k-points, spin-polarised): from 32 s (bands at 1 k-point) to 5.5 min (bands at 320 k-points) on 16 vCPUs, summing to 15 min.", "BoltzTraP2, band interpolation and Boltzmann transport (22 atoms, 16 bands, 580 irreducible k-points): 12 s on 4 vCPUs (Intel Xeon).", "Together these used 4.1 vCPU-hours."]}}